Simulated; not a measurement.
{"formula": "Ni2IrPdSi2", "space_group": "P4mm", "property": "plasma frequency and Fermi velocity", "method": {"name": "r²SCAN", "program": "The DFT code and BoltzTraP2 26.3.1", "known_error": "In our tests on 28 metals, its plasma frequencies missed the measured ones by 13% in the median and were mostly too high, most of all in the magnets Fe and FeSn, at 1.7 and 2.6 times the measured."}, "notes": ["BoltzTraP2 interpolated the bands from 630 irreducible k-points. The sums over the Fermi surface are at 300 K, without spin–orbit coupling. The plasma frequency is Drude's, unscreened. All electrons are taken to have one mean free path λ, which isn't calculated. Correlations that make electrons heavier are left out."], "values": {"plasma_frequency_eV": 3.68, "rms_fermi_velocity_1e5_m_per_s": 4.4, "resistivity_times_mean_free_path_1e-16_ohm_m2": 16.8, "lowest_plasma_frequency_eV": 3.32, "highest_plasma_frequency_eV": 3.85, "resistivity_times_mean_free_path_along_best_axis_1e-16_ohm_m2": 15.8, "resistivity_times_mean_free_path_along_worst_axis_1e-16_ohm_m2": 19.1}, "structure": {"cell": {"a": 3.497, "c": 6.052}, "sites": [["Ni", "2c", 0.5, 0, 0], ["Ir", "1a", 0, 0, 0.3596], ["Pd", "1b", 0.5, 0.5, 0.6378], ["Si", "1a", 0, 0, 0.7519], ["Si", "1b", 0.5, 0.5, 0.248]], "relaxed_in": "r²SCAN", "starting_structure": "a calculated one from the Open Quantum Materials Database"}, "ground_state": {"method": "r²SCAN", "program": "dft", "energy_above_hull_meV_per_atom": 18, "magnetic_order": "none"}, "notes_on_the_results": {"notes": ["The plasma frequency is 3.85 eV in the ab plane and 3.32 along c, with a root mean square of 3.68. On their own k-mesh, these sums have 0.33 states per eV and atom at the Fermi level.", "The resistivity times λ is 15.8 × 10⁻¹⁶ Ω m² in the ab plane and 19.1 along c, with a harmonic mean of 16.8."]}, "run_times": {"this_property": ["r²SCAN single point with band energies, 4 runs (6 atoms, 576 k-points): from 13 s (bands at 105 k-points) to 25 s (bands at 320 k-points) on 4 vCPUs (AMD EPYC), summing to 84 s.", "r²SCAN single point with band energies (6 atoms, 576 k-points, bands at 630 k-points): 15 s on 16 vCPUs (AMD EPYC).", "BoltzTraP2, band interpolation and Boltzmann transport, 3 runs (6 atoms, 3 bands): from 6 s (105 irreducible k-points) to 7 s (630 irreducible k-points) on 4 vCPUs (AMD EPYC), summing to 19 s.", "Together these used 11 vCPU-minutes."]}}